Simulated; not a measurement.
{"formula": "Ba3Y2MoO9", "space_group": "C2/c", "property": "large polarons", "method": {"name": "r²SCAN, by Fröhlich's model and Feynman's solution of it, from the band masses, the Born charges and the vibrations at Γ", "program": "dft", "known_error": "In our tests on six simple semiconductors and halides, the electrons' coupling lay within 20% of the value that follows from measurements in five (listed by Devreese, arXiv:cond-mat/0004497) and was half of it in CuCl (whose measured phonon we took from memory), and holes, edges of d or f bands and compounds of Pb, Bi or Po weren't tested."}, "notes": ["Masses are in electron masses, at the polar phonons' energy from each band edge, and α is the Fröhlich coupling. The model leaves out short-range forces, which can trap a carrier whatever its α.", "Here k is in the reciprocal vectors of the cell that is given.", "The remaining notes are on the crystal's structure and ground state.", "The gap in r²SCAN is typically 20 to 30% too narrow, by our tests."], "caution": "Some of these results are doubtful; see the notes after them.", "structure": {"cell": {"a": 10.475, "b": 5.981, "c": 14.75, "beta": 90.59}, "sites": [["Ba", "4e", 0, 0.0021, 0.25], ["Ba", "8f", 0.1657, 0.4988, 0.4132], ["Y", "8f", 0.1677, 0.4979, 0.6669], ["Mo", "4a", 0, 0, 0], ["O", "4e", 0, 0.4862, 0.25], ["O", "8f", 0.065, 0.2598, 0.5623], ["O", "8f", 0.0895, 0.1951, 0.0837], ["O", "8f", 0.1494, 0.0023, 0.4239], ["O", "8f", 0.23, 0.1955, 0.7338]], "relaxed_in": "r²SCAN", "starting_structure": "a guess, made by putting other elements into another crystal's structure, and relaxing or resizing it with learned potentials"}, "values": {"electron_frohlich_coupling": 3.97, "electron_polaron_binding_meV": 255, "electron_polaron_mass_m_e": 5.1, "hole_frohlich_coupling": null, "hole_polaron_binding_meV": null, "hole_polaron_mass_m_e": null, "mean_longitudinal_polar_phonon_meV": 61}, "ground_state": {"method": "r²SCAN", "program": "dft", "energy_above_hull_meV_per_atom": 0, "magnetic_order": "none"}, "notes_on_the_results": {"notes": ["ε∞ is 4.50 and ε₀ is 41.3, and 1/ε∞ − 1/ε₀, as a mean over directions, is 0.198. The longitudinal polar modes that screen most lie between 30 and 85 meV.", "Electrons, at the zone-boundary point k = (0.5, 0.5, 0): the conductivity mass is 1.6, and α uses ⟨√m⟩² = 1.7. Summed over the polar modes, α is 3.97, and with a mean phonon of 61 meV the length √(ħ/2mω) is 6.1 Å. The polaron is bound by 255 meV, and its mass is 5.1. With the band's anisotropy, the coupling adds to the polaron's mass, to first order, as α = 4.93 would in a round band. By direction and band, the masses run from about 0.74 to 7.5 or more, so one mass stands for them only roughly. The band is no ellipsoid, and by a rough estimate its warping could change the polaron's mass by a tenth to a fifth. Another valley at the zone-boundary point k = (1, 0, 0), 0.06 eV further from the gap, is left out.", "Holes, at a point near k = (1, 0.07, 0): the conductivity mass is 4.9, and α uses ⟨√m⟩² = 5.9. Summed over the polar modes, α is 7.42, and with a mean phonon of 61 meV the length √(ħ/2mω) is 3.2 Å. The polaron is bound by 533 meV, and its mass is 110. By direction and band, the masses run from about 3.5 to 12 or more, so one mass stands for them only roughly. The polaron's binding and mass are unsure, since so strongly coupled a carrier may well trap itself and hop, which a large polaron's model doesn't describe. None of these numbers for the holes counts as a value, since in r²SCAN another valley at a point near k = (0.23, 0.2, −0.44), or a flat stretch of the band, lies within 0.05 eV of their edge, and the model leaves that out.", "Each band within 0.12 eV of an edge is calculated out to 0.4 Å⁻¹ from it, and interpolated smoothly between the calculated directions. The conductivity mass is from the carriers' mean squared speed in those bands, by Boltzmann's weights. Their kT is set to two fifths of the phonons' energy, so that a parabolic band's current would be carried at that energy.", "For the coupling and the range of masses, a band is taken as a parabola in each direction, which understates α and the polaron's mass where it flattens further out. Where it doesn't reach the phonons' energy, the parabola is fitted where it comes nearest to that, and is rough. In the coupling, a split-off band counts by its Boltzmann factor at 300 K, or is left out if it's over 0.04 eV away and flat in some direction. A polaron's mass is the conductivity mass times the factor that Feynman's whole solution gives for the ellipsoid that best fits its band.", "The lowest vibration at Γ, at 20 cm⁻¹, is too near zero to tell whether the crystal would distort."]}, "run_times": {"this_property": ["r²SCAN DFPT Γ-point phonons, permittivity and Born charges with their ground state (30 atoms, 30 k-points, further k-points of its own for the field's response): 97 s on 16 vCPUs (AMD EPYC).", "r²SCAN single point with band energies, 7 runs (30 atoms, 24 k-points): from 6 s (bands at 15 k-points) to 80 s (bands at 197 k-points) on 16 vCPUs, summing to 2.9 min.", "r²SCAN single point with band energies, 2 runs (30 atoms, 24 k-points): 33 s (bands at 6 k-points) and 40 s (bands at 1 k-point) on 4 vCPUs (Intel Xeon).", "Together these used 77 vCPU-minutes."]}}